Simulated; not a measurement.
{"material": "amorphous Zr₀.₆Zn₀.₄O₁.₆ on 4H-SiC", "family": "amorphous insulators on GaN and silicon carbide", "design": {"channel": "4H-SiC", "host": "Zr", "guest": "Zn", "share": 0.4, "nitrogen": 0}, "what": "one cell of amorphous Zr₀.₆Zn₀.₄O₁.₆", "formula": "Zn17Zr25O67", "method": "Quenched from the melt with the learned potential PET-MAD, which also gave the vibrations, and relaxed with its cell in r²SCAN (our DFT code). The gap with vibrations is from one snapshot, so its difference from the gap at rest is noisy. A gap is at Γ. It passes over one filled level for every 20 anions, and up to as many empty ones that are spread over fewer than ten atoms. The optical permittivity is from r²SCAN in VASP.", "check_against_measurements": {"summary": "Barriers for holes were compared with 18 photoemission values from three groups, mostly of simple oxides on GaN. A change of insulator within one group's values was 0.63 eV off, against 1.03 eV for predicting no change, but among the metal oxides alone it was hardly better than predicting no change. Barriers for electrons failed the same check (1.6 eV off, no better than no change), and oxynitrides, the interface's own dipole and the other properties are unchecked.", "properties": {"barrier for holes": {"bar": "missed, with an error in a change of 0.63 eV, where 0.5 was allowed and predicting no change gives 1.03", "least_change_taken_as_resolved": "0.65 eV"}}, "failed": {"barrier for electrons": "an error in a change of 1.63 eV, against a bar of 0.50 and 1.60 for predicting no change"}}, "known_limit": "Against 12 measured cases on GaN and SiC, ten of this method's conduction edges were within about 0.8 eV, as often high as low. MgO's was about 3 eV too low, and that of an oxide of Al and Ti 1.5 eV too high. So a change in the barrier for electrons between insulators was no better than predicting none.", "caveats": ["By our own rule, a cell is partly crystallised if its cations' strongest Bragg peak is over half a perfect crystal's. Glassy ones have 0.15 to 0.4 of it, and some lie between.", "The hybrid's gaps of these glasses can miss those of real films by about 2 eV either way. Silica's is 9.9 eV against a measured 8.9 (Afanas'ev and Stesmans, 2000), and MgO's barriers on GaN are 2.3 eV for holes and 0.1 for electrons, against a measured 1.2 and 2.8 (Supardan and colleagues, 2019)."], "quench_ps": 15.3, "partly_crystallised": false, "density_g_cm3": 5.397, "optical_permittivity_zz": 4.381, "gap_ev": {"r2scan": 3.762, "hse06": 4.956, "dielectric_dependent_pbe0": 5.487, "dielectric_dependent_pbe0_with_vibrations": 5.345}, "cations": {"Zn": {"anions_around": 4.176, "median_bond_angstrom": 1.987}, "Zr": {"anions_around": 6.52, "median_bond_angstrom": 2.148}}, "largest_force_left_ev_angstrom": 0.048, "structure_from_learned_potential": {"lattice_angstrom": [[11.137, 0.0, 0.0], [0.0, 11.137, 0.0], [0.0, 0.0, 11.137]], "sites_fractional": [["Zn", 0.1644, 0.1385, 0.3427], ["O", 0.4836, 0.0661, 0.5302], ["O", 0.2795, 0.3984, 0.6645], ["Zn", 0.8684, 0.7754, 0.3957], ["O", 0.5034, 0.9935, 0.8656], ["O", 0.1546, 0.2531, 0.2068], ["O", 0.0926, 0.1531, 0.7387], ["O", 0.1907, 0.1825, 0.5075], ["O", 0.1282, 0.9725, 0.9375], ["O", 0.9593, 0.8391, 0.2493], ["Zr", 0.568, 0.7566, 0.2123], ["O", 0.8756, 0.6135, 0.3057], ["O", 0.7683, 0.8555, 0.5065], ["O", 0.5343, 0.8358, 0.6016], ["O", 0.2312, 0.302, 0.9606], ["Zn", 0.1717, 0.0375, 0.0874], ["Zr", 0.6939, 0.9655, 0.8928], ["O", 0.2853, 0.4494, 0.2299], ["Zn", 0.7081, 0.1935, 0.6494], ["Zr", 0.2601, 0.6703, 0.8105], ["O", 0.8406, 0.4696, 0.5527], ["Zn", 0.8178, 0.4596, 0.7208], ["Zr", 0.032, 0.1017, 0.5597], ["Zr", 0.8269, 0.972, 0.1636], ["Zr", 0.2714, 0.5954, 0.0946], ["O", 0.8765, 0.0471, 0.878], ["O", 0.6882, 0.6547, 0.1184], ["O", 0.4069, 0.3509, 0.4663], ["Zr", 0.5519, 0.422, 0.9375], ["Zr", 0.2135, 0.2872, 0.7867], ["O", 0.1199, 0.4692, 0.4339], ["O", 0.4694, 0.3035, 0.2492], ["O", 0.6742, 0.3834, 0.085], ["Zn", 0.1022, 0.421, 0.269], ["Zn", 0.1973, 0.0167, 0.7915], ["O", 0.2489, 0.7812, 0.4451], ["Zr", 0.7788, 0.6765, 0.9474], ["O", 0.6826, 0.0261, 0.7161], ["O", 0.5019, 0.2515, 0.019], ["O", 0.8711, 0.5427, 0.0675], ["Zr", 0.1194, 0.8167, 0.604], ["Zn", 0.9626, 0.5485, 0.4705], ["O", 0.6769, 0.0626, 0.0487], ["O", 0.1117, 0.7836, 0.7905], ["Zn", 0.2263, 0.3474, 0.5052], ["Zr", 0.9703, 0.2278, 0.1629], ["Zr", 0.0107, 0.4755, 0.9435], ["Zr", 0.4642, 0.4342, 0.6384], ["O", 0.3307, 0.111, 0.0844], ["Zn", 0.4194, 0.751, 0.4873], ["O", 0.2357, 0.9937, 0.2611], ["O", 0.4963, 0.3429, 0.7901], ["Zr", 0.5525, 0.6928, 0.7457], ["Zr", 0.7619, 0.4845, 0.2143], ["Zn", 0.4213, 0.1297, 0.9285], ["O", 0.1816, 0.5471, 0.9167], ["Zr", 0.6248, 0.9476, 0.4461], ["O", 0.3154, 0.7286, 0.9863], ["O", 0.074, 0.9486, 0.464], ["O", 0.0409, 0.3656, 0.7963], ["O", 0.8097, 0.8676, 0.0212], ["O", 0.7118, 0.8856, 0.2762], ["O", 0.1622, 0.7133, 0.2052], ["O", 0.3324, 0.1348, 0.7777], ["O", 0.5479, 0.0877, 0.2869], ["O", 0.503, 0.8349, 0.3647], ["O", 0.6493, 0.5647, 0.8677], ["O", 0.6218, 0.5442, 0.3322], ["O", 0.804, 0.1542, 0.2054], ["O", 0.8176, 0.8103, 0.8034], ["O", 0.9136, 0.3783, 0.2539], ["Zr", 0.6269, 0.2122, 0.1573], ["O", 0.4215, 0.5717, 0.7731], ["O", 0.9894, 0.94, 0.6776], ["Zr", 0.4424, 0.4867, 0.3216], ["Zr", 0.5378, 0.2199, 0.4255], ["O", 0.6159, 0.7889, 0.8976], ["O", 0.9997, 0.0487, 0.1368], ["O", 0.4869, 0.8785, 0.1175], ["Zr", 0.9802, 0.8803, 0.8781], ["O", 0.0916, 0.517, 0.1192], ["O", 0.9827, 0.1655, 0.3877], ["O", 0.9781, 0.7288, 0.9917], ["O", 0.701, 0.1164, 0.4687], ["O", 0.7688, 0.3076, 0.7936], ["O", 0.6833, 0.312, 0.3247], ["O", 0.954, 0.2957, 0.998], ["Zn", 0.2202, 0.6028, 0.4757], ["Zr", 0.1395, 0.8554, 0.3237], ["O", 0.4044, 0.4671, 0.031], ["O", 0.8867, 0.1791, 0.6323], ["Zr", 0.3306, 0.3017, 0.1112], ["O", 0.3971, 0.5772, 0.4742], ["Zn", 0.8208, 0.2185, 0.3884], ["O", 0.5969, 0.5682, 0.6184], ["Zn", 0.8144, 0.9168, 0.6578], ["Zn", 0.685, 0.4816, 0.4885], ["Zr", 0.9207, 0.2142, 0.8164], ["Zn", 0.4449, 0.8426, 0.9549], ["O", 0.2597, 0.9402, 0.6464], ["O", 0.4229, 0.6383, 0.2126], ["O", 0.0166, 0.7163, 0.4823], ["O", 0.6087, 0.3226, 0.569], ["Zn", 0.4125, 0.0071, 0.2072], ["O", 0.3995, 0.8014, 0.7786], ["O", 0.8902, 0.5618, 0.8387], ["Zr", 0.9851, 0.6694, 0.1614], ["Zr", 0.4347, 0.9766, 0.6857], ["O", 0.211, 0.6557, 0.6383]]}, "structure_after_r2scan": {"lattice_angstrom": [[11.175, 0.066, -0.064], [0.066, 11.027, 0.203], [-0.064, 0.203, 11.151]], "sites_fractional": [["Zn", 0.1697, 0.1277, 0.3451], ["O", 0.4825, 0.0687, 0.5275], ["O", 0.2832, 0.3975, 0.6619], ["Zn", 0.8591, 0.772, 0.3941], ["O", 0.5048, 0.9947, 0.8611], ["O", 0.1564, 0.2484, 0.2088], ["O", 0.0935, 0.1558, 0.7375], ["O", 0.1916, 0.1805, 0.505], ["O", 0.1288, 0.975, 0.9403], ["O", 0.9556, 0.8352, 0.2487], ["Zr", 0.571, 0.7518, 0.2138], ["O", 0.8701, 0.6102, 0.306], ["O", 0.7657, 0.8524, 0.5095], ["O", 0.5306, 0.8376, 0.5978], ["O", 0.2344, 0.3009, 0.9608], ["Zn", 0.1748, 0.0369, 0.0888], ["Zr", 0.6945, 0.9668, 0.8922], ["O", 0.2838, 0.4471, 0.2329], ["Zn", 0.7125, 0.1994, 0.6501], ["Zr", 0.2629, 0.6692, 0.8125], ["O", 0.8385, 0.4842, 0.5582], ["Zn", 0.8109, 0.469, 0.7254], ["Zr", 0.0322, 0.1059, 0.5587], ["Zr", 0.8268, 0.9681, 0.1621], ["Zr", 0.2679, 0.5978, 0.098], ["O", 0.8793, 0.0471, 0.8821], ["O", 0.6788, 0.6469, 0.1139], ["O", 0.4077, 0.3481, 0.4665], ["Zr", 0.5449, 0.427, 0.9359], ["Zr", 0.213, 0.2891, 0.7872], ["O", 0.1195, 0.4694, 0.4345], ["O", 0.4715, 0.3044, 0.2501], ["O", 0.6718, 0.3841, 0.0801], ["Zn", 0.101, 0.416, 0.2729], ["Zn", 0.1982, 0.0156, 0.7924], ["O", 0.2461, 0.7794, 0.4497], ["Zr", 0.7777, 0.6769, 0.9468], ["O", 0.6882, 0.0304, 0.7169], ["O", 0.4982, 0.2531, 0.0191], ["O", 0.8702, 0.5445, 0.0696], ["Zr", 0.1175, 0.8182, 0.603], ["Zn", 0.9639, 0.5499, 0.4705], ["O", 0.6792, 0.0665, 0.0449], ["O", 0.1182, 0.7897, 0.7916], ["Zn", 0.2312, 0.344, 0.5037], ["Zr", 0.9711, 0.2238, 0.1675], ["Zr", 0.0115, 0.4757, 0.9465], ["Zr", 0.4668, 0.4324, 0.6364], ["O", 0.335, 0.1081, 0.0879], ["Zn", 0.4177, 0.7532, 0.4824], ["O", 0.2369, 0.9851, 0.2616], ["O", 0.5045, 0.3405, 0.7891], ["Zr", 0.5518, 0.6932, 0.7433], ["Zr", 0.7576, 0.4809, 0.213], ["Zn", 0.4233, 0.1285, 0.9299], ["O", 0.1811, 0.5492, 0.9209], ["Zr", 0.6223, 0.9462, 0.4449], ["O", 0.3154, 0.7311, 0.9855], ["O", 0.0755, 0.9542, 0.4606], ["O", 0.0435, 0.3693, 0.7989], ["O", 0.799, 0.8604, 0.0281], ["O", 0.7141, 0.8765, 0.2787], ["O", 0.1588, 0.7108, 0.2085], ["O", 0.3311, 0.1351, 0.7781], ["O", 0.5514, 0.0851, 0.2869], ["O", 0.4971, 0.8423, 0.3578], ["O", 0.6541, 0.5628, 0.8625], ["O", 0.6186, 0.5477, 0.331], ["O", 0.8046, 0.1501, 0.2059], ["O", 0.8209, 0.8156, 0.8079], ["O", 0.9142, 0.3763, 0.2515], ["Zr", 0.6278, 0.2111, 0.1538], ["O", 0.4249, 0.5673, 0.7791], ["O", 0.9882, 0.9429, 0.674], ["Zr", 0.4395, 0.4868, 0.322], ["Zr", 0.5405, 0.2203, 0.4223], ["O", 0.6165, 0.7877, 0.8906], ["O", 0.0011, 0.0445, 0.1395], ["O", 0.4949, 0.8771, 0.1124], ["Zr", 0.9847, 0.8816, 0.8764], ["O", 0.0901, 0.5155, 0.1215], ["O", 0.9837, 0.1676, 0.3838], ["O", 0.9796, 0.7315, 0.9931], ["O", 0.7011, 0.1139, 0.4687], ["O", 0.7734, 0.3086, 0.7916], ["O", 0.6861, 0.3132, 0.3171], ["O", 0.9565, 0.2947, 0.9994], ["Zn", 0.2201, 0.5989, 0.484], ["Zr", 0.1328, 0.8508, 0.325], ["O", 0.4013, 0.4688, 0.035], ["O", 0.8896, 0.1872, 0.6294], ["Zr", 0.3296, 0.2994, 0.1138], ["O", 0.3963, 0.5763, 0.4748], ["Zn", 0.8204, 0.2155, 0.3874], ["O", 0.5947, 0.5705, 0.6176], ["Zn", 0.8136, 0.9194, 0.6561], ["Zn", 0.6857, 0.4928, 0.489], ["Zr", 0.9245, 0.2165, 0.8168], ["Zn", 0.4474, 0.8407, 0.9525], ["O", 0.2557, 0.9452, 0.6441], ["O", 0.4191, 0.6411, 0.2136], ["O", 0.0164, 0.7211, 0.478], ["O", 0.6119, 0.3264, 0.5624], ["Zn", 0.4158, 0.996, 0.2129], ["O", 0.3996, 0.8017, 0.7752], ["O", 0.8918, 0.5654, 0.8408], ["Zr", 0.9823, 0.6669, 0.1632], ["Zr", 0.4289, 0.9794, 0.6831], ["O", 0.204, 0.652, 0.6438]]}, "run_times": ["r²SCAN and HSE06 on the channel's crystal in our DFT code (8 atoms): 8 s on 16 vCPUs (Intel Xeon).", "melt, quench and vibrations of the glass with PET-MAD, 6 runs (109 atoms): 2,096 to 2,521 s each on 4 vCPUs (AMD EPYC).", "r²SCAN relaxation of the glass in our DFT code, 6 runs (109 atoms): 171 to 1,187 s each on 16 vCPUs (AMD EPYC, Intel Xeon).", "levels of the glass in our DFT code, once with HSE06 and twice with dielectric-dependent PBE0, 6 runs (109 atoms): 314 to 492 s each on 16 vCPUs (AMD EPYC, Intel Xeon).", "melt and quench of the insulator on the channel with PET-MAD, 10 runs (284 atoms): 962 to 2,469 s each on 16 vCPUs (AMD EPYC).", "r²SCAN relaxation of the stack in our DFT code, 10 runs (380 atoms): 223 to 596 s each on 16 vCPUs (Intel Xeon)."]}